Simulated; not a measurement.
{"formula": "Mg4HfIn7", "space_group": "P-3m1", "property": "relaxed structure and formation energy", "method": {"name": "r²SCAN", "program": "dft", "known_error": "On alloys and other crystals with few anions or none in our tests, it missed measured formation enthalpies by 0.05 eV per atom and volumes by 1.5% on average. Its competing phases and elements may have used any of our builds. Put on one zero, their energies agreed within 0.13 meV per atom in nine of ten, but about one magnetic run in fifty ended in another state."}, "notes": ["A learned potential took the relaxation's first steps, and DFT finished it. No distortion of lower symmetry was looked for, except any that an order of spins or orbitals brings, so the crystal may be unstable against one.", "The values with spin–orbit coupling rest on a further run, with no atom moved. All the others leave it out.", "The hull is built from a list of measured and predicted phases of these elements, in the same method. Most of those were relaxed by a learned potential and then loosely by DFT, which in a few left the potential's cell as it was.", "In our tests the cohesive energies of 22 transition metals missed by 0.4 eV per atom on average, and a compound carries its elements' errors in proportion.", "The states at the Fermi level are averaged over about 0.1 eV.", "A label such as Mg1 counts that element's sites, in the structure's order.", "The formation energy is relative to hcp Mg, hcp Hf and tetragonal In.", "Our list of phases has no other structure of this formula, so none was compared."], "structure": {"cell": {"a": 3.326, "c": 29.22}, "sites": [["Mg", "2d", "1/3", "2/3", 0.1651], ["Mg", "2d", "1/3", "2/3", 0.4181], ["Hf", "1a", 0, 0, 0], ["In", "1b", 0, 0, 0.5], ["In", "2c", 0, 0, 0.2487], ["In", "2d", "1/3", "2/3", 0.6655], ["In", "2d", "1/3", "2/3", 0.9164]], "relaxed_in": "r²SCAN", "before_relaxation": {"source": "a calculated one from the Alexandria database", "space_group": "P-3m1", "cell": {"a": 3.33, "c": 29.871}, "sites": [["Mg", "2d", "1/3", "2/3", 0.1629], ["Mg", "2d", "1/3", "2/3", 0.419], ["Hf", "1a", 0, 0, 0], ["In", "1b", 0, 0, 0.5], ["In", "2c", 0, 0, 0.2462], ["In", "2d", "1/3", "2/3", 0.665], ["In", "2d", "1/3", "2/3", 0.9176]]}}, "values": {"formation_energy_eV_per_atom": -0.088, "energy_above_hull_meV_per_atom": 78, "cohesive_energy_eV_per_atom": 2.59, "band_gap_eV": 0.0, "states_at_fermi_level_per_eV_per_atom": 0.46, "unenhanced_sommerfeld_coefficient_mJ_per_K2_per_mol_of_atoms": 1.09, "density_g_per_cm3": 6.4, "volume_Å3_per_atom": 23.33, "magnetic_order": "none", "formation_energy_with_spin_orbit_eV_per_atom": -0.091, "band_gap_with_spin_orbit_eV": 0.0, "states_at_fermi_level_with_spin_orbit_per_eV_per_atom": 0.46, "dimensions_of_bonding": 3, "is_polar": false, "nearest_neighbours_Å": {"Mg–In": 3.06, "Hf–In": 3.11}, "neighbours": {"Mg1 and Mg2": "6 In at 3.06 to 3.11 Å and 6 Mg at 3.33 Å [cuboctahedron]", "Hf": "6 In at 3.11 Å and 6 Hf at 3.33 Å [cuboctahedron]", "In1": "6 Mg at 3.07 Å and 6 In at 3.33 Å [cuboctahedron]", "In2 and In3": "3 Mg at 3.11 Å and 9 In at 3.16 to 3.33 Å [cuboctahedron]", "In4": "3 Mg at 3.06 Å, 3 Hf at 3.11 Å and 6 In at 3.33 Å [cuboctahedron]"}, "lowest_mixture_of_other_formulas": [{"formula": "MgIn", "space_group": "P4/mmm", "share_of_atoms": 0.417, "formation_energy_eV_per_atom": -0.136, "structure_is_from": "the Materials Project"}, {"formula": "Hf2In5", "space_group": "P4/mbm", "share_of_atoms": 0.292, "formation_energy_eV_per_atom": -0.251, "structure_is_from": "the Materials Project"}, {"formula": "Mg3In4", "space_group": "Cmmm", "share_of_atoms": 0.292, "formation_energy_eV_per_atom": -0.123, "structure_is_by_analogy": true}], "energy_above_that_mixture_meV_per_atom": 78}, "notes_on_the_results": {"notes": ["No lower state came from starting with parallel or opposed spins."]}, "run_times": {"relaxation_and_ground_state": ["The learned potential PET-MAD, first guess at the structure, which DFT may not use (12 atoms): 12 s on 4 vCPUs (AMD EPYC).", "r²SCAN single point, 6 runs (12 atoms): from 11 s (144 k-points, light settings) to 21 s (144 k-points, spin-polarised, light settings) on 4 vCPUs (AMD EPYC), summing to 1.7 min.", "r²SCAN single point, 4 runs: from 8 s (12 atoms, 441 k-points) to 29 s (24 atoms, 144 k-points, spin-polarised, light settings) on 16 vCPUs (AMD EPYC), summing to 71 s.", "r²SCAN relaxation, 2 runs (12 atoms): 16 s (144 k-points, 9 steps) and 20 s (441 k-points, 7 steps) on 16 vCPUs (AMD EPYC).", "r²SCAN single point with band energies (12 atoms, 225 k-points, bands at 107 k-points): 11 s on 16 vCPUs (AMD EPYC).", "r²SCAN single point with density of states (12 atoms, 81 k-points, 648-point k-mesh for the density of states): 11 s on 16 vCPUs (AMD EPYC).", "r²SCAN+SOC single point with density of states (12 atoms, 81 k-points, 648-point k-mesh for the density of states): 44 s on 16 vCPUs (Intel Xeon).", "Together these used 54 vCPU-minutes."]}}